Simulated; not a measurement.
{"formula": "Ti6Pd5Ge", "space_group": "Cmmm", "property": "magnetic ground state among collinear orders", "method": {"name": "r²SCAN", "program": "dft", "known_error": "On metals with no moment on V to Ni or in an f shell in our tests, it told rightly whether a magnet has a net moment or is an antiferromagnet in 4 of 7, gave moments to 7 of 18 that have no magnetic order, and made weak magnets' moments several times too large. Its competing phases and elements may have used any of our builds. Put on one zero, their energies agreed within 0.13 meV per atom in nine of ten, but about one magnetic run in fifty ended in another state."}, "notes": ["The moments are spins alone, and a site's is that within a sphere whose radius is about 0.4 of its atom's shortest bond.", "A label such as Ti1 counts that element's sites, in the structure's order.", "r²SCAN can give a metal moments that are too large, or that the real one lacks, and can choose the wrong order."], "caution": "Some of these results are doubtful; see the notes after them.", "values": {"magnetic_order": "antiferromagnetic", "kind_of_order_is_decided_in_this_method": false, "net_moment_μB_per_formula_unit": 0.0, "site_moments_μB": {"Ti1": [0.68, -0.68], "Ti2": [0.74, -0.74]}, "list_of_orders": [{"order": "the ground state's order (spins opposed in none of the Ti1–Ti2 pairs at 2.83 Å, none of the Ti2–Ti2 pairs at 2.85 Å and half of the Ti1–Ti1 pairs at 3.85 Å)", "energy_meV_per_magnetic_atom": -2.4}, {"order": "spins opposed in none of the Ti1–Ti2 pairs at 2.83 Å, none of the Ti2–Ti2 pairs at 2.85 Å and all of the Ti1–Ti1 pairs at 3.85 Å", "energy_meV_per_magnetic_atom": -2.0}, {"order": "parallel spins", "energy_meV_per_magnetic_atom": 0}, {"order": "spins opposed in all of the Ti1–Ti2 pairs at 2.83 Å, none of the Ti2–Ti2 pairs at 2.85 Å and half of the Ti1–Ti1 pairs at 3.85 Å (0.5 μB on Ti)", "energy_meV_per_magnetic_atom": 29}]}, "structure": {"cell": {"a": 4.002, "b": 12.113, "c": 7.683}, "sites": [["Ti", "4k", 0, 0, 0.2501], ["Ti", "8n", 0, 0.3338, 0.2505], ["Pd", "2b", 0.5, 0, 0], ["Pd", "4i", 0, 0.1672, 0], ["Pd", "4j", 0, 0.1662, 0.5], ["Ge", "2c", 0.5, 0, 0.5]], "relaxed_in": "r²SCAN", "starting_structure": "a calculated one from the Alexandria database"}, "ground_state": {"method": "r²SCAN", "program": "dft", "energy_above_hull_meV_per_atom": 66}, "notes_on_the_results": {"notes": ["By their coarse meshes of k-points, the list's energies can be several meV off.", "The magnetic order is undecided, since the lowest states are too close to rank with confidence. One of them has a net moment of 5.4 μB per formula unit, and the values are for another. Spins are parallel out to 2.85 Å, and opposed in half of the Ti1–Ti1 pairs at 3.84 Å and in half of the Ti2–Ti2 pairs at 3.84 Å. The spins form (001) layers 3.8 Å apart, two up and two down.", "This is the lowest state found from 36 collinear starts. The list's distances and energies, per Ti, are from rougher runs with fewer k-points, on the structure relaxed from parallel spins. With the two compared states relaxed and with the full k-points, this state lies 2.1 meV per Ti below parallel spins. The list leaves out further states, from +10.7 up."]}}